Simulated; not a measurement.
{"formula": "Ca(BF4)2", "space_group": "C2/m", "property": "spin–orbit splittings at the band edges", "method": {"name": "r²SCAN with spin–orbit coupling", "program": "dft", "known_error": "In our tests on 11 semiconductors with no atom heavier than tellurium, r²SCAN's split-off energies were typically 5% under the measured ones (in Carrier and Wei, arXiv:cond-mat/0403409), while its gaps are usually too narrow, and its spin splittings have had only one test against measurement (Sakano et al., arXiv:1205.3005)."}, "notes": ["The bands, and so the gap, were made self-consistent with spin–orbit coupling, with no atom moved.", "The crystal has an inversion, which with time reversal keeps every level twofold, so no band's spins are split.", "Coordinates of k are in the reciprocal axes of the conventional cell.", "The remaining notes are on the crystal's structure and ground state.", "The gap of a halide in r²SCAN+rVV10 is typically 25 to 35% too narrow, by our tests."], "structure": {"cell": {"a": 9.242, "b": 4.888, "c": 5.656, "beta": 111.62}, "sites": [["Ca", "2a", 0, 0, 0], ["B", "4i", 0.203, 0, 0.6907], ["F", "4i", 0.161, 0, 0.4261], ["F", "4i", 0.3651, 0, 0.8086], ["F", "8j", 0.1395, 0.2281, 0.7676]], "relaxed_in": "r²SCAN+rVV10", "starting_structure": "a calculated one from the Alexandria database"}, "values": {"r²SCAN_gap_without_the_coupling_eV": 9.3, "r²SCAN_gap_with_the_coupling_eV": 9.3, "valence_top_at": "near k = (0.33, 0, −0.29)", "conduction_bottom_at": "Γ", "valence_spin_splitting_meV": 0, "valence_spin_splitting_coefficient_α_eV_Å": 0, "conduction_spin_splitting_meV": 0, "conduction_spin_splitting_coefficient_α_eV_Å": 0}, "ground_state": {"method": "r²SCAN+rVV10", "program": "dft", "energy_above_hull_meV_per_atom": 53, "magnetic_order": "none"}, "notes_on_the_results": {"notes": ["Without the coupling, neither edge is a threefold level that lies clear of the other bands, so no split-off energy is given.", "The remaining notes are on the crystal's structure and ground state.", "The crystal lies 53 meV per atom above another structure of this formula, in space group Pbca."]}, "run_times": {"this_property": ["r²SCAN single point, 2 runs (11 atoms): 10 s (72 k-points) and 12 s (360 k-points) on 4 vCPUs (Intel Xeon).", "r²SCAN single point with band energies, 3 runs (11 atoms, 72 k-points): from 6 s (bands at 15 k-points) to 15 s (bands at 158 k-points) on 4 vCPUs (Intel Xeon), summing to 30 s.", "r²SCAN+SOC single point with band energies (11 atoms, 72 k-points, with a search for the band edges over many further k-points): 12 s on 16 vCPUs (Intel Xeon).", "Together these used 6.7 vCPU-minutes."]}}